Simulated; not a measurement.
{"film": "amorphous InGaZnO₄ of low density (5.24 g/cm³)", "defect": "one H in an oxygen vacancy", "series": "Single H atoms in oxygen vacancies in amorphous InGaZnO₄ of low density (5.24 g/cm³), from site to site", "method": "Plane-wave PAW DFT in our DFT code, at the one k-point (¼, ¼, ¼) and at the film's own fixed lattice. r²SCAN found the structures, with the middle of a smooth cutoff at 330 eV in the searches and then at 540 eV. HSE06, DD-PBE0 and HISS are single points at those structures, at 510 eV. DD-PBE0 has 1/ε∞ = 0.307 of exact exchange, by the film's calculated ε∞, and HISS is a double range-separated hybrid. An even number of electrons was relaxed without spin, and then tested for a lower magnetic state in r²SCAN, but in the hybrids only at saddles with a narrow gap. \"HSE06, relaxed\" is no single point, but has each structure converged again in HSE06. At each charge DFT relaxed starting structures about the site, and for a full shell that stayed there a learned potential proposed more. The lowest form at the site was taken, which needn't be the lowest in the cell. Where hops were searched, it then settled, step by step, into any lower minimum that it reaches with its electrons kept, either over less than 0.2 eV or, if that minimum is no hop away, by a way no higher than its lowest hop. Values are for the settled form unless they say otherwise. Only forms with the H on metal were searched, and a hydroxyl beside trapped electrons may lie lower. Further electrons count as the defect's if a metal within 4.2 Å of the H has a good share of them, so their trap may be a new bond beside it. Some starts at −1 moved metals or an O by 1 to 3 Å to make room for one, and how fast such a form arises is unknown. The learned potential followed up only the first round of those starts, and only where that gave a new or lower form. A formation energy has the Fermi level at the conduction edge, counts O from ½O₂ and H from ½H₂ at rest, and has Kumagai and Oba's correction for a charge's images. A level (q/q′) is the Fermi level at which those charges tie. Levels are counted from the same method's conduction edge in the perfect cell, with its atoms at rest, so a negative one is in the gap and a positive one in the band. That edge is at Γ, from a 2×2×2 mesh. Electrons that spread over more than a quarter of the atoms are the band's, and give no value. Atoms' shares and charges, lengths and harmonic wavenumbers are r²SCAN's. A free energy adds the ideal gas and three modes for each atom that comes or goes, and no other change in the film's vibrations or edges. To see whether the glass itself had relaxed, each full shell's form was undone, with any missing O put back in the best of up to 25 holes. A form one hop away wasn't, and may include such a gain. It's the end of one of the lowest few hops, and others may end lower. In, Ga and Zn count as bonded to O within 2.65, 2.35 and 2.5 Å, and to H within 2.45, 2.2 and 2.25. A bond to O is broken or made if it passes that by 0.15 Å on both sides. Coordinates are in Å from the O, the vacant site, the H or the middle of two H.", "film's_making": "The film is modelled by 8 cubic, periodic and stoichiometric cells of 168 atoms, with no surface and no hydrogen of their own. A learned potential cooled each from a melt, at 10 K/ps from 1,900 to 700 K, in a swollen box that it then released, which left it less dense, with wider voids. r²SCAN relaxed the cells to zero pressure, though a cube keeps a shear stress of about 1 GPa, and aged them: it put a vacancy (neutral, and +2) or a proton at each O, or a hydride beside each metal atom, relaxed, undid that and relaxed again, and kept any form that was over 0.04 eV lower with no O–O or metal–metal bond. A wider search can still find lower ones. A sputtered or ALD film isn't made so, and its structure may differ.", "known_errors": "At 34 sites r²SCAN's search was repeated with twice the effort and another seed. Of their 60 forms, 49 kept their energy within 0.05 eV. Seven came out lower, by up to 0.4 eV (about 30% of r²SCAN's gap), and four higher, by up to 0.75. Forms in five compositions were relaxed again in cells eight times as large, in r²SCAN at the lower cutoff and with no new search. Some bare vacancies then gave their electrons to the band, and fell by 0.4 to 1.5 eV (30% of r²SCAN's gap or more), so the small cell can hold forms that a film wouldn't. They were all three neutral ones whose filled level lay within 0.3 eV of the conduction edge, three of 13 from there to 0.7, and seven of nine at +1 within 0.6, but none of 13 deeper forms. With electrons kept at the defect, 39 levels moved by 0.05 eV (root mean square; 4% of that gap), and 81 formation energies by 0.06, but 20 others, in which more than five atoms move over 0.5 Å, by 0.18 (15%). At the same structures, 16 r²SCAN levels differed in VASP by 0.04 eV, and 40 formation energies by 0.07 (root mean squares; 3 and 5% of the gap). From each method's conduction edge, 29 levels lay on average 0.57 eV higher in r²SCAN than in the RPA with G₀W₀'s edge, and 0.40 higher in HSE06 (19 and 14% of G₀W₀'s gap). DD-PBE0's and HISS's differed from the RPA's by 2 and 5% of it (root mean squares), though their gaps are 17% wider. Those tests were made before starts that rearrange the film were added at −1. With about twice the starts, that form's energy then stayed within 0.05 eV at 11 of 16 sites, fell at two, by up to 0.7 eV (about half of r²SCAN's gap), and rose at three, by up to 0.5. In cells eight times as large, 20 forms with two electrons trapped beside one H were relaxed again too. Five of the nine whose filled level lay over r²SCAN's conduction edge or within 0.3 eV of it gave them to the band, but none of 11 deeper ones. With their electrons kept, their levels moved by 0.05 eV (root mean square; 3% of r²SCAN's gap). ", "lab_check": "We found no measured thermodynamic level or formation energy of this defect in an amorphous film, so those and their trends with composition are unchecked. In crystalline ZnO, r²SCAN makes H on an O site a shallow donor, as is observed. Five of hydrogen's harmonic wavenumbers in crystalline ZnO and In₂O₃ were 5.3% from measured ones in r²SCAN (root mean square, with the stretches' anharmonicity taken out), which just misses our bar of 5%. This defect's two were 8% low and 5% high. HSE06's gap of amorphous InGaZnO₄ is 21% under measured ones, and DD-PBE0's and HISS's are 8 to 9% over.", "cell": {"atoms": "In24 Ga24 Zn24 O96", "side_Å": 13.5, "film's_density_g/cm³": 5.24}, "site": "cell 4, site 124 (In2Zn2), an O that was chosen at random, apart from its cell's others", "that_O_in_the_perfect_film": {"its_metals_(and_how_many_O_each_has)": "Zn at 2.02 Å (4 O), Zn at 2.04 Å (5 O), In at 2.22 Å (6 O), In at 2.23 Å (5 O)", "Bader_charge_e": -1.29, "electron's_potential_energy_over_the_mean_at_O_eV": -0.18, "atoms_within_3.5_Å_xyz": "O 0.00 0.00 0.00; Zn 0.07 -0.85 -1.83; Zn 0.39 1.92 0.54; In -2.03 0.01 0.91; In 1.30 -0.87 1.59; O -1.30 1.99 1.61; O 1.64 1.22 2.11; O -0.51 -1.20 2.68; O -2.11 -2.16 0.64; O 0.88 -2.87 1.02; O 2.22 2.32 -0.26; O 1.26 0.14 -3.02; O 0.17 -2.80 -1.94; O -1.70 -1.09 -2.75; Ga -0.81 -2.84 1.74; O -3.36 0.46 -0.67"}, "cell's_gap_eV": {"r²SCAN": 1.56, "HSE06": 2.66, "DD-PBE0": 3.91, "HISS": 3.53, "HSE06, relaxed": 2.73}, "calculated_static_permittivity_in_the_correction": 10.0, "charges": [{"charge": "+1", "starting_structures": "28", "hydrogen_is": "H on metal", "hydrogen": [{"nearest_O_Å": 2.652, "its_metals": "In at 1.80 Å (4 O), Zn at 2.17 Å (4 O)", "Bader_charge_e": -0.42}], "from_the_chosen_site_Å": 0.45, "film's_change": {"furthest_move": "In by 1.30 Å", "move_over_0.5_Å": "2 In, 2 Zn and 9 O", "bonds_broken": "3 In–O, 1 Ga–O and 1 Zn–O", "bonds_made": "2 In–O, 1 Ga–O and 3 Zn–O"}, "atoms_within_3.5_Å_xyz": "H 0.00 0.00 0.00; In -1.67 -0.06 0.67; Zn 0.79 1.90 0.69; O -0.93 1.96 1.52; O -1.85 -2.26 0.60; O 0.36 -1.63 2.56; O 2.09 2.19 -0.64; O -3.03 0.28 -0.89; O -1.24 -1.39 -2.90; Ga -0.57 -3.01 1.64", "H's_wavenumbers_cm⁻¹": [1466, 674, 503], "formation_energy_eV": {"r²SCAN": 3.21, "HSE06": 3.32, "DD-PBE0": 3.88, "HISS": 3.9, "HSE06, relaxed": 3.36}, "of_which_the_images'_correction_in_r²SCAN_eV": 0.1, "to_add_for_a_free_energy_eV": {"note": "Those two gases can't be in equilibrium together. In H₂, water sets a far lower potential for O, which wasn't calculated."}}, {"charge": "0", "starting_structures": "6, of which 5 gave electrons to the conduction band", "hydrogen_is": "H on metal", "hydrogen": [{"nearest_O_Å": 2.887, "its_metals": "Zn at 1.71 Å (3 O), Zn at 1.73 Å (4 O)", "Bader_charge_e": -0.46}], "trapped_electrons": {"of_the_highest_filled_level": "In with 3 O has 34% (and gains 0.58 e)"}, "from_the_chosen_site_Å": 0.68, "film's_change": {"furthest_move": "In by 1.83 Å", "move_over_0.5_Å": "2 In, 1 Zn and 1 O", "bonds_broken": "1 In–O and 1 Zn–O", "bonds_made": "2 In–O and 1 Zn–O"}, "trapped_electrons'_Kohn–Sham_level_eV": {"r²SCAN": -0.09, "HSE06": -0.57, "DD-PBE0": -1.62, "HISS": -1.01, "HSE06, relaxed": -0.64}, "formation_energy_eV": {"r²SCAN": 5.13, "HSE06": 5.06, "DD-PBE0": 5.19, "HISS": 5.54, "HSE06, relaxed": 5.05}}, {"charge": "−1", "starting_structures": "69, of which 36 gave electrons to the conduction band, 8 trapped their charge elsewhere in the film and 2 went to another place or bonding", "hydrogen_is": "H on metal", "hydrogen": [{"nearest_O_Å": 2.825, "its_metals": "Zn at 1.72 Å (3 O), In at 1.99 Å (5 O)", "Bader_charge_e": -0.48}], "trapped_electrons": {"of_the_highest_filled_level": "In with 3 O has 29% (and gains 0.93 e), Zn with 4 O has 6% (and gains 0.10 e)", "closest_of_those_metals": "In–Zn at 3.06 Å, against 3.12 in the perfect film"}, "from_the_chosen_site_Å": 0.82, "film's_change": {"furthest_move": "O by 1.22 Å", "move_over_0.5_Å": "1 O", "bonds_broken": "1 In–O", "bonds_made": "2 In–O and 1 Zn–O"}, "atoms_within_3.5_Å_xyz": "H 0.00 0.00 0.00; Zn 0.58 -0.83 -1.40; In -1.43 0.01 1.39; Zn 1.23 2.07 1.41; O -1.17 -1.16 -2.30; O -1.45 -2.16 1.12; O -2.81 0.45 -0.15; O -0.55 1.91 2.15; Ga -2.28 0.23 -1.89; In 2.08 -0.79 2.08; O 1.89 0.10 -2.47; O 0.80 -2.76 -1.41; O 0.07 -1.15 3.14", "H's_wavenumbers_cm⁻¹": [1300, 782, 594], "trapped_electrons'_Kohn–Sham_level_eV": {"r²SCAN": -0.21, "HSE06": -0.79, "DD-PBE0": -1.83, "HISS": -1.22, "HSE06, relaxed": -0.85}, "formation_energy_eV": {"r²SCAN": 4.67, "HSE06": 4.31, "DD-PBE0": 3.91, "HISS": 4.46, "HSE06, relaxed": 4.27}, "of_which_the_images'_correction_in_r²SCAN_eV": 0.1, "to_add_for_a_free_energy_eV": {"note": "Those two gases can't be in equilibrium together. In H₂, water sets a far lower potential for O, which wasn't calculated."}}], "level_(+1/−1)_from_the_conduction_edge_eV": {"r²SCAN": 0.73, "HSE06": 0.49, "DD-PBE0": 0.01, "HISS": 0.28, "HSE06, relaxed": 0.45}, "stable_charge_at_the_conduction_edge,_before_any_hop": {"r²SCAN": "+1", "HSE06": "+1", "DD-PBE0": "+1", "HISS": "+1", "HSE06, relaxed": "+1"}, "those_methods_agree_on_it": true, "formation_energy_of_this_site's_vacancy_with_no_H,_before_any_settling_elsewhere,_by_charge_eV": {"+2": {"r²SCAN": 3.72, "HSE06": 4.04, "DD-PBE0": 5.19, "HISS": 5.05, "HSE06, relaxed": 4.11}, "0": {"r²SCAN": 4.01, "HSE06": 3.85, "DD-PBE0": 3.93, "HISS": 4.23, "HSE06, relaxed": 3.84}}, "energy_of_filling_it_from_H₂,_for_each_H,_with_electrons_at_the_conduction_edge_eV": {"from charge 0 to +1": {"r²SCAN": -0.8, "HSE06": -0.52, "DD-PBE0": -0.05, "HISS": -0.33, "HSE06, relaxed": -0.48}, "from charge +2 to +1": {"r²SCAN": -0.51, "HSE06": -0.72, "DD-PBE0": -1.31, "HISS": -1.16, "HSE06, relaxed": -0.74}}, "repeats": [{"method": "r²SCAN in VASP 6.6.1, with its usual PAW potentials (In_d, Ga_d, Zn, O and H), at 600 eV and at the same k-point and structures. Where a filled level lies within 0.5 eV of the conduction edge, the lower of a singlet and a triplet is taken. A charged cell's PBEsol start warns of BRMIX, as it begins from neutral atoms. The gases, the alignment, the gap and the edge are VASP's own, the last two from a run at Γ alone.", "cell's_gap_eV": 1.52, "formation_energy_by_charge_eV": {"+1": 3.26, "−1": 4.68}, "level_(+1/−1)_from_the_conduction_edge_eV": 0.71}], "notes": ["At charge +1, the film doesn't go back once the defect is undone, but in r²SCAN stays 0.30 eV over where it began.", "At charge 0, in r²SCAN and HSE06, the highest filled level lies over the conduction edge or within 0.6 eV of it, so in a larger cell the band may take its electrons.", "At charge −1, in r²SCAN, the highest filled level lies over the conduction edge or within 0.3 eV of it, so in a larger cell the band may take its electrons.", "At charge −1, a start whose charge was trapped further off, and so doesn't count as this defect's, lay 0.3 eV lower in the search."], "note_on_the_runs": "A run of rough relaxations has up to four, with the time of all and the steps of the longest.", "run_times": ["rough r²SCAN relaxations of a search, in our DFT code, 19 runs (168 atoms): 96 to 1,029 s each on 8 vCPUs (AMD EPYC).", "relaxations with a learned potential, and not DFT, 2 runs (168 atoms): 6 to 7 s each on one shared H100.", "rough r²SCAN relaxations of a search, in our DFT code, 23 runs (168 atoms): 201 to 1,735 s each on 4 vCPUs (AMD EPYC, Intel Xeon).", "r²SCAN relaxation and single point, in our DFT code, 4 runs (168 atoms): 196 to 2,961 s each on 8 vCPUs (AMD EPYC, Intel Xeon).", "single points in HSE06, DD-PBE0, HISS, with the search for lower states, in our DFT code (168 atoms): 42 s on one H200.", "HSE06 relaxation and single point, in our DFT code (168 atoms): 25 s on one H200.", "r²SCAN force constants by finite differences, in our DFT code, 3 runs (168 atoms): 211 to 461 s each on 8 vCPUs (AMD EPYC, Intel Xeon).", "single points in HSE06, DD-PBE0, HISS, with the search for lower states, in our DFT code, 3 runs (168 atoms): 43 to 181 s each on one H100.", "HSE06 relaxation and single point, in our DFT code, 3 runs (168 atoms): 23 to 67 s each on one H100.", "the molecule O₂ in each method, in our DFT code (2 atoms): 46 s on one H200.", "the molecule H₂ in each method, in our DFT code (2 atoms): 47 s on one H200.", "rough r²SCAN relaxations of a search, in our DFT code (168 atoms): 11 s on one H200.", "r²SCAN relaxation and single point, in our DFT code (168 atoms): 18 s on one H200.", "single points in r²SCAN, HSE06, DD-PBE0, HISS, with the search for lower states, in our DFT code (168 atoms): 125 s on one H200.", "single points in HSE06, with the search for lower states, in our DFT code (168 atoms): 43 s on one H100."]}